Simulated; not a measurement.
{"formula": "GdPuCl6", "space_group": "C2", "property": "magnetic ground state among collinear orders", "method": {"name": "r²SCAN+rVV10", "program": "dft", "known_error": "On compounds of Ce, Yb and the actinides in our tests, it told rightly whether a magnet has a net moment or is an antiferromagnet in 29 of 41, and gave moments to 30 of 43 that have no magnetic order."}, "notes": ["The moments are spins alone, and a site's is that within a sphere whose radius is about 0.4 of its atom's shortest bond.", "The values with spin–orbit coupling rest on a further run, with no atom moved and the spins started along c. All the others leave it out. A small change in an actinide's spin doesn't show that the coupling matters little.", "A partly filled 5f shell has several states in r²SCAN, and a calculation can end in one that is up to 0.1 eV per atom above the lowest, with another gap and another ranking of the magnetic orders.", "The moments on plutonium are the spins alone, without the orbital moment, which opposes the spin and is usually as large or larger. The real moments on plutonium, and their order, may be quite different, or they may vanish. With five 5f electrons plutonium's real moment is about 1 μB at most, and with six it is zero, so a larger spin here doesn't mean a larger real moment.", "r²SCAN puts the filled 5f levels of plutonium too high and the empty ones too low, so the real gap may be much wider than r²SCAN's, as it was by 1.5 to 2 eV in our tests of three dioxides.", "With spin–orbit coupling a gap in r²SCAN+rVV10 is usually too narrow, so it needn't be nearer the real one than the gap without."], "caution": "Some of these results are doubtful; see the notes after them.", "values": {"magnetic_order": "ferrimagnetic", "kind_of_order_is_decided_in_this_method": false, "net_moment_μB_per_formula_unit": 2.0, "magnetisation_T": 0.093, "site_moments_μB": {"Gd": 6.94, "Pu": -4.7}, "with_spin_orbit": {"sizes_of_spin_moments_μB": {"Gd": 6.91, "Pu": 4.54}, "net_spin_moment_μB_per_formula_unit": 2.11}, "without_it_on_the_same_k_points": {"sizes_of_spin_moments_μB": {"Gd": 6.94, "Pu": 4.7}, "net_spin_moment_μB_per_formula_unit": 2.0}, "list_of_orders": [{"order": "spins opposed in all of the Pu–Pu pairs at 6.25 Å, none at 7.04 Å and all of the Gd–Pu pairs at 4.05 Å", "energy_meV_per_magnetic_atom": -2.0}, {"order": "spins opposed in all of the Pu–Pu pairs at 6.25 Å, all at 7.04 Å and none of the Gd–Pu pairs at 4.05 Å", "energy_meV_per_magnetic_atom": -1.3}, {"order": "spins opposed in all of the Pu–Pu pairs at 6.25 Å, half at 7.04 Å and all of the Gd–Pu pairs at 4.05 Å", "energy_meV_per_magnetic_atom": -1.0}, {"order": "parallel spins", "energy_meV_per_magnetic_atom": 0}, {"order": "the ground state's order (spins opposed in none of the Pu–Pu pairs at 6.25 Å, none at 7.04 Å and all of the Gd–Pu pairs at 4.05 Å)", "energy_meV_per_magnetic_atom": 1.6}]}, "structure": {"cell": {"a": 7.096, "b": 12.171, "c": 6.25, "beta": 112.18}, "sites": [["Gd", "2a", 0, 0, 0], ["Pu", "2a", 0, 0.6675, 0], ["Cl", "4c", 0.2257, 0.8357, 0.2553], ["Cl", "4c", 0.2372, 0.0085, 0.7541], ["Cl", "4c", 0.2445, 0.6545, 0.7498]], "relaxed_in": "r²SCAN+rVV10", "starting_structure": "a calculated one from the Open Quantum Materials Database"}, "ground_state": {"method": "r²SCAN+rVV10", "program": "dft", "energy_above_hull_meV_per_atom": 84}, "notes_on_the_results": {"notes": ["By their coarse meshes of k-points, the list's energies can be several meV off.", "The magnetic order is undecided, since the lowest states are too close to rank with confidence. One of them has opposed spins and no net moment, and the values are for another. Spins are opposed in all of the Gd–Pu pairs at 4.05 Å and in all at 4.09 Å.", "This is the lowest state found from 14 collinear starts. The list's distances and energies, per Gd or Pu atom, are from rougher runs with fewer k-points, on the structure relaxed from parallel spins. With the two compared states relaxed and with the full k-points, this state lies 2.0 meV per Gd or Pu atom below parallel spins. The order that is lowest in the list ends 0.1 meV per Gd or Pu atom above this one. The list leaves out further states, from −0.7 up."]}}